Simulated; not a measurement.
{"film": "amorphous In–Ga–Zn oxide (In:Ga:Zn = 1:2:1)", "defect": "an oxygen vacancy", "method": "Plane-wave PAW DFT in VASP 6.6.1, with the potentials In_d, Ga_d_GW, Zn, O and H, at 450 eV, in a periodic amorphous cell of about 72 metal atoms, made self-consistent at the one k-point (¼, ¼, ¼). Each run begins with a rough one in PBEsol, which in a charged cell gives a BRMIX warning, as it starts from neutral atoms. Every run is a single point at a structure that r²SCAN relaxed in our DFT code, in a cell that a learned potential had quenched. A defect's structure is a minimum from a search about one site. It needn't be the lowest there, nor its charge the stable one. The cell has one defect for about 100 O, and a uniform background cancels any charge. Its O are matched to the perfect film's by the least movement, which also names any vacant site, and a distance from the defect is from the nearest of that site and its H. r²SCAN and LAK are meta-GGAs, and HSE06 is a screened hybrid. A shift is a core electron's binding energy, as XPS sees it, less its element's mean in the perfect cell. An initial-state shift has no hole, and is that of the depth of r²SCAN's 1s level, for the metals too. A shift with the hole comes from the cost in total energy of taking an electron from one atom's O 1s, In 3d, Ga 2p or Zn 2p shell and out of the cell, while the valence electrons relax, without spin, and the atoms and the other core electrons are held. That cost less the 1s level's depth is set against its mean over eight O, or two atoms of that metal, drawn at random from the perfect cell, and the difference is added to the initial-state shift. A defect's cell is aligned with the perfect one on the levels of the half of the atoms that lie furthest from the defect. The atoms described are any hydroxyl's O, the nearest metal to any H on metal and, where electrons are trapped, the nearby metal or pair of metals whose spheres gain most s electrons in r²SCAN. Beside an H, those must also match the metals that hold the electrons in our DFT code. If that leaves no O or no metal, the most changed one is added, which is that within 4 Å whose 1s level the defect moves most, up or down. In, Ga and Zn count as bonded to O within 2.65, 2.35 and 2.5 Å, and to H within 2.45, 2.2 and 2.25, and H to O within 1.3.", "film's_making": "The film is modelled by 8 cubic, periodic and stoichiometric cells of 171 atoms, with no surface and no hydrogen of their own. A learned potential cooled each from a melt, at 10 K/ps from 1,900 to 700 K, at no pressure. r²SCAN relaxed the cells to zero pressure, though a cube keeps a shear stress of about 1 GPa, and aged them: it put a vacancy (neutral, and +2) or a proton at each O, or a hydride beside each metal atom, relaxed, undid that and relaxed again, and kept any form that was over 0.04 eV lower with no O–O or metal–metal bond. A wider search can still find lower ones. A sputtered or ALD film isn't made so, and its structure may differ.", "known_errors": "An initial-state shift can have the wrong sign beside a defect: in our first 450 or so defects, r²SCAN's hole added 0.4 to 1.0 eV at a hydroxyl, and took 0.3 to 1.0 eV from a metal with trapped electrons, 0.2 ± 0.1 from a hydride's metal and 0.1 ± 0.2 from an O beside a vacancy. Beside a charged defect that was alone, with no free carriers, the shifts would be roughly 0.2 eV higher for each positive charge and lower for each negative one, which can be 100% of them, and that isn't added. The few drawn atoms leave the zero of the shifts with a hole unsure by about 0.04 eV, or 8% of a shift of 0.5 eV. In five defects' cells, a cutoff of 600 eV or four k-points moved r²SCAN's shifts by at most 0.01 eV, or 2% of their mean size. Between gases, such shifts were within about 5% of those of PySCF with all electrons, though each metal had only two or three gases. No larger cell was tried, and no second code has repeated a film.", "lab_check": "Against hydroxyls' measured O 1s shifts in eight crystalline hydroxides and oxyhydroxides, r²SCAN's were 14% (0.16 eV) off on average, mostly too small, which passes our bar of 25%. LAK's and HSE06's were 12% off. In amorphous InGaZnO₄, ZnGa₂O₄ and ZnAl₂O₄, seven separations of O 1s from a metal's line, less the same in that metal's own oxide, were 92% (0.23 eV) off in r²SCAN, which misses that bar, though the sources themselves scatter by 0.1 to 0.3 eV. The shifts of metal–metal bonds in GaSe and InSe had the right sign and were 33% too small, but are too few for a test. No shift at a vacancy or a hydride was checked.", "series": "XPS shifts: oxygen vacancies in amorphous In–Ga–Zn oxide (In:Ga:Zn = 1:2:1)", "cell": {"name": "cell 2, site 98", "atoms_with_no_defect": "In18 Ga36 Zn18 O99", "side_Å": 12.88, "film's_density_g/cm³": 5.66}, "charge": "+2", "metals_about_the_vacant_site_in_the_perfect_film": "InGa2", "atoms_within_4_Å_of_the_defect_or_described_below,_by_their_numbers_in_this_cell,_xyz_in_Å": "the vacant site: 0.00 0.00 0.00; O 106: -0.01 -1.09 -1.20; In 15: 1.53 -0.91 0.09; O 95: 1.04 1.56 -0.98; Ga 20: -1.80 -0.96 -0.57; O 82: -2.62 0.63 -0.08; O 145: -0.72 -0.77 2.68; Ga 49: 0.88 2.74 0.48; O 87: 1.17 1.79 2.04; O 163: -1.79 -2.40 0.59; O 111: 1.03 -2.71 1.18; Zn 67: 0.01 1.78 -2.63; O 150: 2.75 -0.63 1.71; Ga 44: -0.50 -1.34 -3.02; Ga 41: -0.56 -2.57 2.17; Zn 69: -2.22 2.46 -0.80; O 144: -2.26 -1.31 -2.34; O 99: -0.86 3.46 0.37; O 81: 0.34 0.13 -3.74; O 153: 3.24 -1.79 -0.67; O 158: -1.94 1.87 -2.82; Ga 40: 2.80 0.91 2.63", "about_this_form": ["The perfect film here is a lower form of the cell, to which the search for this defect led, though the drawn atoms are the first form's."], "atoms": [{"line": "O 1s of atom 99", "is": "the most changed O within 4 Å", "neighbours_(and_how_many_O_each_metal_has)": "Ga at 1.88 Å (4 O), Zn at 2.03 Å (4 O), Zn at 2.05 Å (4 O)", "from_the_defect_Å": 3.58, "in_the_perfect_film": "Ga at 1.82 Å (4 O), Zn at 1.92 Å (4 O), Zn at 1.93 Å (4 O)", "moved_from_there_Å": 0.75, "initial-state_shift_in_r²SCAN_eV": 0.72, "of_which_the_change_from_the_perfect_film_eV": 1.01, "shift_with_the_hole_eV": {"r²SCAN": 0.54, "LAK": 0.56, "HSE06": 0.53}}, {"line": "Ga 2p of atom 49", "is": "the most changed metal within 4 Å", "neighbours": "O at 1.85, 1.88, 1.89 and 1.92 Å; nearest metal Zn at 2.77 Å", "from_the_defect_Å": 2.91, "in_the_perfect_film": "O at 1.82, 1.82, 1.83 and 1.89 Å; nearest metal Zn at 3.04 Å", "moved_from_there_Å": 1.09, "initial-state_shift_in_r²SCAN_eV": 0.24, "of_which_the_change_from_the_perfect_film_eV": 0.65, "shift_with_the_hole_eV": {"r²SCAN": 0.18, "LAK": 0.17, "HSE06": 0.19}}], "other_atoms_within_4_Å": {"columns": "the atom (and its neighbours), its distance from the defect in Å, its initial-state shift in r²SCAN, and the change in that from the perfect film, in eV", "rows": ["O 106 (InGa2, was InGaZn) 1.62 0.43 0.71", "In 15 (4 O, was 5 O) 1.78 0.54 0.61", "O 95 (GaZn2) 2.12 0.29 0.69", "Ga 20 (4 O) 2.12 0.38 0.34", "O 82 (Ga2Zn) 2.70 0.59 0.47", "O 145 (Ga3) 2.88 -0.20 -0.04", "O 87 (InGa2) 2.96 0.08 0.14", "O 163 (Ga3Zn) 3.05 0.47 0.00", "O 111 (In2GaZn) 3.13 0.12 -0.11", "Zn 67 (4 O) 3.18 0.37 0.41", "O 150 (In2Ga) 3.30 -0.02 0.48", "Ga 44 (4 O) 3.34 0.61 0.51", "Ga 41 (5 O) 3.40 0.03 -0.07", "Zn 69 (4 O) 3.41 0.55 0.41", "O 144 (Ga2Zn) 3.50 0.04 0.07", "O 81 (InGaZn2) 3.76 0.53 0.09", "O 153 (In2Ga) 3.76 -0.11 -0.05", "O 158 (GaZn3) 3.90 0.24 0.08", "Ga 40 (5 O, was 4 O) 3.94 -0.03 0.13"]}, "initial-state_shifts_in_r²SCAN_of_the_cell's_98_O": {"mean_change_from_the_perfect_film_of_the_13_within_4_Å_eV": 0.27, "greatest_eV": {"here": 0.8, "at_the_same_sites_in_the_perfect_film": 0.83}, "number_over_+0.8_eV": {"here": 0, "at_the_same_sites_in_the_perfect_film": 1}}, "rough_addition_to_the_shifts_beside_the_defect_if_it_were_alone,_with_no_background_or_free_carriers,_as_a_point_charge_in_the_film's_calculated_static_permittivity_eV": 0.43, "mean_seconds_for_one_hole_on_16_vCPUs,_with_the_last_two_starting_from_r²SCAN's_orbitals": {"the start in PBEsol": 331, "r²SCAN": 495, "LAK": 552, "HSE06": 2870}, "run_times": ["r²SCAN ground state, with core levels and field gradients, in VASP, 2 runs (170 to 171 atoms): 495 to 732 s each on 16 vCPUs (AMD EPYC).", "single points with a core hole in r²SCAN, then LAK, then HSE06, in VASP, 2 runs (170 atoms): 4,186 to 4,313 s each on 16 vCPUs (Intel Xeon).", "LAK ground state, with core levels and field gradients, in VASP (170 atoms): 1,060 s on 16 vCPUs (AMD EPYC).", "HSE06 ground state, with core levels and field gradients, in VASP (170 atoms): 2,750 s on 16 vCPUs (Intel Xeon)."]}